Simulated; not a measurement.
{"material": "amorphous SiO₂/largely crystalline HfO₂ with an oxide layer of 75% Y and 25% Rb", "family": "dipole layers between amorphous silica and largely crystalline hafnia", "design": {"dopant": "Y", "codopant": "Rb", "share": 25}, "added_cations_1e14_per_cm2": {"Rb": 1.81, "Y": 5.44}, "method": "Learned potentials made this structure. NEP89 quenched the two films, and PET-MAD relaxed them, and then, with every mass set to 25 u, melted the middle of the stack at 5000 K, held it at 3200 K for 4.5 ps, cooled it to 1400 K in 9 ps and then to 100 K, and relaxed it. r²SCAN at 500 eV (PAW, Γ point, dipole correction) then relaxed it for up to 12 steps, towards 0.12 eV/Å. Atoms tagged 0 stayed where the potentials put them, and those tagged 2 moved as one body. The undoped stacks' and crystalline oxides' values were calculated beforehand in the DFT code, with the same PAW files. A threshold shift is the vacuum step of a blank, which is the same stack with a layer of HfO₂, less this stack's.", "check_against_measurements": "This method missed its check: for six elements, differences between mean shifts were 0.32 V off, where 0.25 was allowed and predicting no change gives 0.44. That supports a large change's direction, and not its size. The other quantities are unchecked. No measured shift was compared for Rb. Measured with Y alone, in other stacks: −0.14 V for 0.1 nm of its oxide, and −0.22 V for 0.7 nm (Zheng et al., IEEE Transactions on Electron Devices, 2022).", "limits": "There is no silicon channel, gate metal or fixed charge, and the layer was put at the interface by hand. The potentials have no explicit long-range electrostatics. PET-MAD's energies favour large dipoles more than r²SCAN's do, so it probably exaggerates differences between layers. The slab's free faces can set its gap. The melt's height is fixed by an assumed volume for each oxide, which the added thickness mostly repeats.", "note": "This is one small glass. Its step scatters from glass to glass by 0.6 to 1.2 V, depending on the layer, so only the mean of many is a prediction. A state's shares are as the DFT code divides it among the atoms, and another division would give other shares.", "zero_of_the_shifts": "The blank only adds HfO₂ to HfO₂, which should shift nothing, yet its vacuum step lies 0.26 ± 0.05 V from that of the stack with no layer, for an unknown cause. So the zero of these shifts is unsure by about that much, and those from the blank were mostly more negative than the measured ones.", "threshold_shift_of_all_cells_V": {"mean": -1.014, "standard_error": 0.09, "cells": 125, "mean_from_the_stack_with_no_layer": -0.749}, "r2SCAN": {"vacuum_step_hafnia_less_silica_eV": -0.915, "slab_gap_eV": 3.876, "highest_filled_state_shares": {"O": 0.94, "Si": 0.04, "Hf": 0.0, "Y": 0.01, "Rb": 0.0}, "lowest_empty_state_shares": {"O": 0.4, "Si": 0.0, "Hf": 0.59, "Y": 0.01, "Rb": 0.0}, "threshold_shift_V": -0.655, "largest_force_left_eV_per_angstrom": 0.093, "dopants": {"Rb": {"effective_coordination_number": 7.41, "oxygen_bond_angstrom": 3.009, "share_of_its_oxygens_on_Si": 0.89, "share_of_its_oxygens_on_Hf": 0.11}, "Y": {"effective_coordination_number": 4.7, "oxygen_bond_angstrom": 2.236, "share_of_its_oxygens_on_Si": 0.43, "share_of_its_oxygens_on_Hf": 0.62}}, "Si_O_Si_bridges": 42, "oxygens_on_one_Si": 12, "O_O_bonds": 0}, "structure_from_the_learned_potentials": {"cell_angstrom": [10.5, 10.5, 29.0], "elements": "O Si Si O O Si Si O O Si O O O O O O Si Si O O O O O Si O O O O O Si O O Si Si Si O O O O O Si O Si O O Si O Si O O O O O O Si Si Si O Si O Si O O O O O Si Si Si O O O O O O O Hf O O Hf Hf O Hf O Hf O O Hf O O O Hf O O Hf O Hf O O Hf O O O O Hf O O O Hf Hf O O O Hf O Hf O Hf O O O Hf O Hf O Hf O O O Hf O O Hf O O Hf O Hf O O O Hf O O Y Rb O O O O Y Y O O Y O Y Rb O O O Y", "tags": "011101101001001000001100111100000101100011010011010001100011010011011000122121121211212112122221111211222212211222212111211221121211122122112122111111111111111111", "positions_angstrom": [[3.617, 1.126, 7.227], [0.006, 0.371, 11.547], [6.946, 1.882, 10.952], [7.691, 0.896, 9.898], [2.63, 7.328, 5.4], [7.962, 4.471, 12.059], [2.914, 1.24, 11.246], [6.095, 4.151, 5.637], [4.82, 9.58, 13.47], [1.507, 3.139, 6.023], [9.418, 0.23, 5.854], [1.768, 8.302, 9.725], [2.141, 4.634, 5.784], [0.182, 6.115, 5.846], [6.007, 2.831, 10.026], [10.441, 2.784, 5.691], [6.279, 2.517, 5.828], [1.749, 6.162, 6.176], [7.219, 9.412, 6.706], [8.988, 1.961, 7.777], [3.93, 0.004, 11.141], [7.992, 2.852, 11.746], [2.459, 2.173, 5.126], [8.832, 9.543, 6.807], [9.026, 4.626, 13.286], [5.724, 6.623, 10.834], [8.027, 7.748, 10.199], [2.071, 7.644, 12.15], [9.32, 8.074, 6.411], [2.61, 7.685, 8.496], [4.846, 8.746, 6.167], [6.202, 2.205, 7.426], [6.778, 5.261, 6.628], [4.251, 8.338, 14.447], [9.443, 6.507, 6.782], [10.209, 1.128, 10.1], [1.27, 3.229, 13.816], [1.699, 2.822, 7.618], [9.465, 6.393, 8.414], [7.808, 2.2, 5.376], [0.956, 8.019, 11.106], [6.49, 4.823, 12.59], [3.26, 8.761, 5.944], [10.418, 6.772, 10.827], [5.09, 1.649, 5.111], [9.194, 1.832, 6.152], [2.7, 1.791, 9.738], [5.229, 10.164, 12.026], [9.324, 9.931, 8.305], [8.45, 5.174, 10.662], [3.969, 6.852, 8.81], [2.619, 8.9, 7.421], [6.53, 4.688, 8.128], [10.427, 9.256, 11.397], [2.608, 3.648, 12.899], [3.077, 2.262, 8.254], [6.088, 8.315, 7.073], [6.265, 6.781, 6.583], [9.055, 6.544, 9.99], [1.526, 0.753, 11.854], [3.602, 1.123, 5.596], [3.417, 2.346, 12.299], [8.343, 5.433, 6.283], [1.749, 6.509, 7.784], [6.157, 1.02, 12.079], [4.52, 6.924, 13.632], [5.746, 3.326, 8.505], [9.042, 0.862, 9.006], [6.387, 7.886, 10.183], [5.972, 8.356, 8.706], [3.092, 10.142, 5.093], [4.138, 3.494, 8.354], [1.19, 1.102, 18.209], [0.359, 7.954, 21.883], [0.408, 9.705, 23.838], [7.672, 8.124, 17.844], [1.773, 9.703, 22.363], [9.658, 9.229, 19.72], [1.867, 6.156, 20.168], [7.022, 2.696, 22.382], [5.489, 5.156, 14.224], [5.611, 0.951, 21.893], [0.893, 8.004, 19.404], [6.768, 2.725, 20.264], [9.614, 4.447, 23.474], [9.381, 3.547, 18.93], [8.466, 9.701, 23.903], [8.406, 2.574, 17.452], [8.906, 1.186, 15.911], [8.134, 4.446, 22.095], [4.122, 5.206, 16.655], [7.022, 6.197, 22.381], [3.209, 9.701, 23.897], [8.468, 6.2, 23.903], [1.773, 2.702, 22.36], [5.002, 6.34, 19.039], [1.234, 7.828, 16.029], [9.319, 3.783, 16.02], [9.768, 8.085, 15.421], [7.025, 9.698, 22.377], [1.577, 9.73, 20.238], [0.876, 5.918, 15.641], [5.652, 2.696, 23.854], [5.607, 4.446, 21.895], [1.772, 6.203, 22.363], [2.888, 7.953, 22.079], [6.937, 9.653, 20.198], [8.137, 7.948, 22.09], [9.612, 7.949, 23.473], [6.08, 0.94, 19.646], [7.254, 6.165, 20.295], [5.608, 7.942, 21.894], [8.467, 2.696, 23.907], [9.614, 0.95, 23.472], [5.653, 6.195, 23.854], [8.133, 7.937, 19.759], [0.357, 4.452, 21.882], [6.058, 4.627, 19.736], [9.875, 6.556, 19.431], [6.946, 6.092, 15.289], [0.409, 2.702, 23.839], [2.721, 2.218, 18.72], [1.377, 2.708, 20.262], [4.355, 4.45, 23.475], [5.652, 9.699, 23.844], [0.275, 4.598, 19.7], [6.774, 4.36, 17.862], [2.891, 0.951, 22.077], [6.435, 1.734, 17.718], [4.356, 7.949, 23.475], [3.34, 2.509, 16.794], [5.959, 3.436, 15.195], [0.099, 0.66, 19.751], [2.886, 4.455, 22.079], [0.408, 6.2, 23.84], [5.222, 3.259, 16.945], [0.362, 0.956, 21.881], [4.357, 0.949, 23.474], [1.678, 4.275, 18.165], [0.48, 8.939, 17.584], [8.139, 0.949, 22.087], [3.204, 5.683, 18.591], [3.21, 2.702, 23.89], [3.21, 6.204, 23.894], [5.965, 6.934, 17.064], [0.52, 3.97, 9.857], [6.137, 9.13, 11.215], [9.572, 0.824, 12.748], [2.217, 7.252, 17.825], [3.551, 4.304, 14.065], [3.645, 6.451, 11.157], [9.581, 2.477, 14.172], [8.908, 0.927, 18.602], [2.473, 4.657, 11.663], [9.159, 5.798, 15.203], [4.251, 3.816, 19.062], [2.122, 4.147, 15.802], [8.137, 8.937, 13.206], [2.691, 8.526, 14.898], [5.138, 8.357, 15.792], [4.184, 1.004, 19.299], [9.075, 9.724, 16.992]]}, "structure_after_r2SCAN": {"cell_angstrom": [10.5, 10.5, 29.0], "elements": "O Si Si O O Si Si O O Si O O O O O O Si Si O O O O O Si O O O O O Si O O Si Si Si O O O O O Si O Si O O Si O Si O O O O O O Si Si Si O Si O Si O O O O O Si Si Si O O O O O O O Hf O O Hf Hf O Hf O Hf O O Hf O O O Hf O O Hf O Hf O O Hf O O O O Hf O O O Hf Hf O O O Hf O Hf O Hf O O O Hf O Hf O Hf O O O Hf O O Hf O O Hf O Hf O O O Hf O O Y Rb O O O O Y Y O O Y O Y Rb O O O Y", "tags": "011101101001001000001100111100000101100011010011010001100011010011011000122121121211212112122221111211222212211222212111211221121211122122112122111111111111111111", "positions_angstrom": [[3.617, 1.126, 7.227], [0.14, 0.398, 11.533], [7.076, 1.996, 10.9], [7.761, 0.956, 9.872], [2.63, 7.328, 5.4], [8.199, 4.519, 11.994], [3.067, 1.212, 11.226], [6.095, 4.151, 5.637], [5.283, 9.74, 13.468], [1.507, 3.139, 6.023], [9.418, 0.23, 5.854], [1.831, 8.351, 9.737], [2.141, 4.634, 5.784], [0.182, 6.115, 5.846], [6.046, 2.888, 10.025], [10.441, 2.784, 5.691], [6.279, 2.517, 5.828], [1.749, 6.162, 6.176], [7.219, 9.412, 6.706], [8.988, 1.961, 7.777], [4.088, -0.027, 11.169], [8.196, 2.936, 11.584], [2.459, 2.173, 5.126], [8.832, 9.543, 6.807], [9.377, 4.65, 13.116], [5.869, 6.789, 10.864], [8.172, 7.862, 10.138], [2.174, 7.601, 12.161], [9.32, 8.074, 6.411], [2.61, 7.685, 8.496], [4.846, 8.746, 6.167], [6.202, 2.205, 7.426], [6.778, 5.261, 6.628], [4.748, 8.512, 14.433], [9.443, 6.507, 6.782], [10.32, 1.092, 10.061], [1.712, 3.316, 13.765], [1.699, 2.822, 7.618], [9.465, 6.393, 8.414], [7.808, 2.2, 5.376], [1.065, 8.037, 11.134], [6.768, 4.944, 12.532], [3.26, 8.761, 5.944], [10.521, 6.816, 10.809], [5.09, 1.649, 5.111], [9.194, 1.832, 6.152], [2.767, 1.725, 9.722], [5.475, 10.296, 11.982], [9.324, 9.931, 8.305], [8.57, 5.247, 10.59], [3.969, 6.852, 8.81], [2.619, 8.9, 7.421], [6.53, 4.688, 8.128], [10.565, 9.28, 11.472], [2.997, 3.699, 12.78], [3.077, 2.262, 8.254], [6.088, 8.315, 7.073], [6.265, 6.781, 6.583], [9.153, 6.621, 9.974], [1.666, 0.79, 11.86], [3.602, 1.123, 5.596], [3.673, 2.332, 12.199], [8.343, 5.433, 6.283], [1.749, 6.509, 7.784], [6.304, 1.19, 12.06], [4.925, 7.089, 13.643], [5.746, 3.326, 8.505], [9.109, 0.869, 9.001], [6.544, 8.019, 10.17], [5.972, 8.356, 8.706], [3.092, 10.142, 5.093], [4.138, 3.494, 8.354], [1.93, 1.32, 17.981], [1.243, 8.156, 21.649], [1.292, 9.908, 23.603], [8.437, 8.326, 17.671], [2.658, 9.906, 22.128], [10.478, 9.428, 19.519], [2.725, 6.354, 19.936], [7.906, 2.899, 22.147], [5.903, 5.342, 14.231], [6.495, 1.154, 21.658], [1.715, 8.208, 19.188], [7.598, 2.923, 20.02], [10.498, 4.65, 23.239], [10.2, 3.76, 18.779], [9.35, 9.904, 23.669], [9.136, 2.804, 17.356], [9.587, 1.384, 15.829], [9.018, 4.649, 21.86], [4.906, 5.365, 16.364], [7.906, 6.4, 22.147], [4.093, 9.904, 23.663], [9.352, 6.403, 23.669], [2.657, 2.905, 22.126], [5.766, 6.51, 18.806], [1.804, 7.947, 15.839], [9.967, 3.986, 15.871], [10.343, 8.218, 15.281], [7.91, 9.901, 22.142], [2.413, 9.938, 19.991], [1.482, 6.027, 15.441], [6.536, 2.899, 23.619], [6.491, 4.649, 21.66], [2.656, 6.406, 22.128], [3.772, 8.156, 21.844], [7.788, 9.843, 19.983], [9.021, 8.151, 21.855], [10.496, 8.152, 23.238], [6.907, 1.114, 19.448], [8.057, 6.346, 20.05], [6.492, 8.145, 21.66], [9.351, 2.899, 23.672], [10.498, 1.153, 23.238], [6.537, 6.398, 23.619], [8.966, 8.116, 19.563], [1.241, 4.655, 21.647], [6.826, 4.815, 19.52], [10.705, 6.754, 19.251], [7.551, 6.308, 15.064], [1.294, 2.905, 23.604], [3.52, 2.355, 18.512], [2.233, 2.908, 20.045], [5.239, 4.653, 23.241], [6.536, 9.902, 23.61], [1.105, 4.806, 19.507], [7.554, 4.488, 17.656], [3.775, 1.154, 21.842], [7.203, 1.882, 17.513], [5.24, 8.152, 23.241], [4.072, 2.673, 16.588], [6.608, 3.582, 14.997], [0.896, 0.858, 19.555], [3.771, 4.658, 21.845], [1.292, 6.403, 23.605], [5.962, 3.368, 16.762], [1.246, 1.159, 21.647], [5.241, 1.152, 23.239], [2.448, 4.454, 17.951], [1.216, 9.119, 17.385], [9.023, 1.152, 21.852], [3.975, 5.86, 18.308], [4.094, 2.905, 23.655], [4.094, 6.406, 23.66], [6.744, 7.159, 16.897], [0.616, 4.013, 9.903], [6.404, 9.317, 11.135], [9.724, 0.924, 12.713], [2.924, 7.379, 17.558], [4.018, 4.39, 13.855], [3.814, 6.513, 11.122], [10.063, 2.596, 14.073], [9.659, 1.14, 18.486], [2.736, 4.659, 11.534], [9.762, 5.945, 14.951], [5.024, 3.997, 18.819], [2.664, 4.224, 15.662], [8.259, 9.07, 13.357], [3.196, 8.802, 14.786], [5.68, 8.531, 15.746], [5.011, 1.181, 19.08], [9.809, 9.939, 16.862]]}, "run_times": ["melt and quench of 2 cells with the learned potential PET-MAD, 64 runs (162 atoms): 2,376 to 4,956 s each on 4 vCPUs (AMD EPYC, Intel Xeon).", "r²SCAN relaxation, 126 runs (162 atoms): 130 to 880 s each on 16 vCPUs (AMD EPYC, Intel Xeon).", "HSE06 single point, 4 runs (162 atoms): 788 to 1,684 s each on 16 vCPUs (Intel Xeon)."]}